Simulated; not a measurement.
{"kind": "a ferroelectric domain wall's energy and its barrier to moving", "material": "ZrO₂", "phase": "the polar orthorhombic phase (Pca2₁), with its long axis a, its polar and spacer layers of oxygen stacked along b, and its polar axis c. Its non-polar parent is taken as the cubic fluorite", "condition": "on its own relaxed lattice", "wall": "180° wall on (100), with the tetragonal pattern kept and the polar layers in register", "domains": "B is A under the operation (−a,b,−c) about a cation's site of the cubic fluorite. The tetragonal pattern is the oxygen columns' alternating shift along a.", "route": "As the wall moves, each oxygen stays within its own tetrahedron of cations.", "method": "Plane-wave PAW DFT at 0 K, with no applied field and no zero-point energy, in our DFT code, whose builds are named with the runs below. The main method is r²SCAN+rVV10, on whose forces the structures were relaxed. The periodic cell has 120 sites and two walls, and is 53 Å long. Its first two vectors are the single domain's, and its third was free. The two domains were joined at a plane and relaxed, from 1 start. The learned potential PET-MAD then relaxed 15 shaken or shifted copies of one wall, and found no other low form that passed our tests. The step is a climbing elastic band of 11 images, on which one wall moves by 2.64 Å to its next like place, everywhere at once. PET-MAD relaxed 6 starting paths, and DFT 2 of them, with steps that the potential proposed. For those starts and steps, a rough term for long-range electric fields was added to the potential. All that was done again in r²SCAN and PBEsol, each from its own relaxed crystal. The values in LDA and HSE06 are single points on the main method's structures, stretched to each one's own lattice, which tend to agree better than separate relaxations would. Our DFT code's energies are on a 4×4×1 k-mesh through Γ, where the relaxations had it shifted, at a cutoff of 540 eV (510 in HSE06). Its search for lower electronic states was on for each of those points, which were closed shells, without spin. A real wall moves far more easily, by small nuclei and with the help of heat.", "numerical_checks": "In a few early wurtzites and PbTiO₃, VASP's wall energies and barriers on the same structures lay within 3% of these. In 19 walls a search three times as wide changed no energy by over 0.1%, and lowered no barrier by over 3.4 mJ/m² (7%). In short cells of 17 wurtzites and PbTiO₃ the RPA's wall energies lay 3 to 14% over r²SCAN's, and its barriers within 9%. In AgI, CuI and CuBr its energies were 25 to 290% higher, and its barriers up to 41%. In nine fluorites its energies lay within 3%, but for the Pbca wall's, which were about 10 mJ/m² (35 to 71%) lower, and its barriers were up to 54% higher. In longer cells GaN's values moved by under 1%, and the energy and barrier of PbTiO₃'s 90° wall by 1.5 and 11%.", "series": ["Domain walls in ZrO₂, on its own relaxed lattice, changing the wall", "The 180° wall on (100), with the tetragonal pattern kept and the polar layers in register, moving so that each oxygen stays within its own tetrahedron of cations, in bulk ZrO₂ that is strained across its polar axis, changing the biaxial strain", "The 180° wall on (100), with the tetragonal pattern kept and the polar layers in register, moving so that each oxygen stays within its own tetrahedron of cations, in bulk ZrO₂ that is strained across its polar axis, changing the strain along a", "The 180° wall on (100), with the tetragonal pattern kept and the polar layers in register, moving so that each oxygen stays within its own tetrahedron of cations, in bulk ZrO₂ that is strained across its polar axis, changing the strain along b", "The 180° wall on (100), with the tetragonal pattern kept and the polar layers in register, moving so that each oxygen stays within its own tetrahedron of cations, in crystals of the fluorite family on their own lattices, changing the crystal"], "lab_check": "No measured wall energy, barrier or binding energy was found for HfO₂ or ZrO₂, so these values are unchecked. Of the first twelve 180° walls calculated in Hf₀.₅Zr₀.₅O₂, the main method's lowest is the one that is locally Pbca, which is the one that has been imaged (PMC8814215). That is a weak test, since earlier calculations agree. A preprint's line scans find more La at two of HfO₂'s walls than in the domains (arXiv:2603.15041), and our mark, set beforehand, was that La paired with a vacancy binds by over 0.05 eV at more than half of the walls. It does so at four of the six that were calculated, one of them by only 0.07 eV, and the other two give no binding, since the vacancy hops. That too is weak, as it tests only a sign, and our rule for telling a hop was settled after those runs.", "wall_energy_mJ_per_m2": {"r²SCAN+rVV10": 214.8, "r²SCAN": 189.6, "PBEsol": 188.4, "LDA": 209.1, "HSE06": 168.3}, "barrier_to_one_step_mJ_per_m2": {"r²SCAN+rVV10": 63.5, "r²SCAN": 66.8, "PBEsol": 74.4, "LDA": 71.2, "HSE06": 73.2}, "agreement": "The methods agree on the sign of the wall's energy, and span 22% of the largest value. The methods agree on the sign of the barrier, and span 15% of the largest value.", "frame": "The wall lies in the xy plane, with the domain A above it and B below, and a step moves it upwards, so that B grows. From the non-polar parent, A's cations are shifted against its anions towards +x, and B's towards −x, and at a 90° wall both towards +z as well. A row is a line of atoms along x.", "in_r²SCAN+rVV10": {"single_domain": {"lattice_Å": {"a": 5.271, "b": 5.06, "c": 5.083}, "change_of_polarisation_as_the_wall_passes_by_Berry_phases_µC_per_cm2": 107.4}, "expansion_across_the_wall_pm": 2, "offset_of_A's_cation_lattice_from_B's_along_x_and_y_pm": [34, 30], "rows_across_the_wall": {"columns": "element, height above the wall (Å), shift along x (Å) from the middle of its four cations in the cubic parent", "rows": ["O -7.9 0.555", "O -7.9 0.010", "O -5.3 0.533", "O -5.3 0.010", "O -2.6 0.439", "O -2.6 0.010", "O 0.0 -0.001", "O 0.0 0.000", "O 2.7 -0.440", "O 2.7 -0.010", "O 5.3 -0.533", "O 5.3 -0.010", "O 7.9 -0.556", "O 7.9 -0.010"]}, "bonds_and_charges": {"about": "An ion's neighbours are the counter-ions within 1.27 times the mean of its three shortest bonds.", "in_a_domain": {"O": {"least_and_most_Bader_charge": [-1.35, -1.34]}, "Zr": {"ions_by_number_of_neighbours": {"7": 4}, "shortest_mean_longest_bond_Å": [2.036, 2.16, 2.254], "least_and_most_Bader_charge": [2.69, 2.69]}}, "within_2.9_Å_of_the_wall": {"O": {"least_and_most_Bader_charge": [-1.36, -1.33]}, "Zr": {"ions_by_number_of_neighbours": {"7": 4}, "shortest_mean_longest_bond_Å": [2.034, 2.157, 2.312], "least_and_most_Bader_charge": [2.69, 2.69]}}, "the_same_at_the_top_of_the_step": {"Zr": {"ions_by_number_of_neighbours": {"6": 1, "7": 4, "8": 1}, "shortest_mean_longest_bond_Å": [2.027, 2.167, 2.376], "least_and_most_Bader_charge": [2.68, 2.7]}, "O": {"least_and_most_Bader_charge": [-1.35, -1.33]}}}, "step": {"wall's_area_in_the_cell_Å2": 25.7, "images'_energies_meV": [0, 5, 19, 49, 81, 99, 102, 94, 68, 37, 16, 4, 0], "share_of_the_step's_dipole_by_formal_charges": [0.0, 0.03, 0.08, 0.19, 0.31, 0.43, 0.52, 0.68, 0.8, 0.9, 0.95, 0.98, 1.0], "furthest_move": "O, by 0.70 Å", "field_that_would_tilt_every_image_below_the_start_to_first_order_MV_per_cm": 5.8}}, "in_r²SCAN": {"lattice_Å": {"a": 5.286, "b": 5.072, "c": 5.097}, "change_of_polarisation_as_the_wall_passes_by_Berry_phases_µC_per_cm2": 103.1}, "in_PBEsol": {"lattice_Å": {"a": 5.256, "b": 5.05, "c": 5.07}, "change_of_polarisation_as_the_wall_passes_by_Berry_phases_µC_per_cm2": 108.8}, "beyond_DFT": {"about": "Single points in a shorter cell, of 60 atoms, on the main method's structures and lattice. The RPA is on r²SCAN's orbitals, at 570 eV with a screening cutoff of 400 eV, and its convergence wasn't tested. Our DFT code warned of nothing.", "wall_energy_and_barrier_mJ_per_m2": {"RPA": [197, 66], "r²SCAN": [200, 60]}}, "band_edges": {"about": "On the k-mesh, with the potentials lined up in the middles of the domains.", "r²SCAN+rVV10": {"gap_of_a_single_domain_eV": 4.397, "gap_of_the_cell_with_walls_eV": 4.332, "shifts_of_its_valence_and_conduction_edges_eV": [0.01, -0.05]}, "HSE06": {"gap_of_a_single_domain_eV": 5.521, "gap_of_the_cell_with_walls_eV": 5.478, "shifts_of_its_valence_and_conduction_edges_eV": [0.02, -0.03]}}, "structure_in_r²SCAN+rVV10": {"about": "The atoms within 5.5 Å of the plane where the domains were joined, in Å.", "cell": [[5.083, 0.0, 0.0], [0.0, 5.06, 0.0], [0.001, 0.001, 52.751]], "atoms": ["O 1.104 3.828 -5.387", "O 3.648 3.822 -5.152", "O 1.620 1.446 -4.698", "Zr -0.172 2.449 -4.108", "Zr 2.358 -0.223 -3.800", "O 1.105 3.481 -2.762", "O 3.654 3.458 -2.495", "O 1.503 0.860 -2.121", "O 4.113 0.805 -3.202", "Zr -0.148 -0.243 -1.465", "Zr 2.357 2.455 -1.166", "O 1.262 3.905 -0.134", "O 3.820 3.685 0.135", "O 1.313 1.429 0.482", "O 3.766 1.100 -0.481", "Zr 0.147 2.773 1.467", "Zr 2.724 0.075 1.167", "O 1.427 4.132 2.497", "O 3.976 4.110 2.763", "O 0.967 1.725 3.203", "O 3.577 1.671 2.122", "Zr 0.171 0.081 4.110", "Zr 2.723 2.752 3.801", "O 1.433 3.768 5.153", "O 3.977 3.762 5.388", "O 3.461 1.083 4.699"]}, "run_times": ["r²SCAN+rVV10 relaxation of the unit cell in our DFT code, with starts or steps proposed by the learned potential PET-MAD, and its Berry phases (12 atoms): 42 s on 8 vCPUs (AMD EPYC).", "r²SCAN+rVV10 relaxations and elastic bands of a clean wall in our DFT code, with starts or steps proposed by the learned potential PET-MAD and a rough term for long-range fields, 2 runs (60 to 120 atoms): 709 to 3,733 s each on 16 vCPUs (AMD EPYC).", "r²SCAN+rVV10 elastic band in our DFT code, repeated with more images, with starts or steps proposed by the learned potential PET-MAD (120 atoms): 2,306 s on 16 vCPUs (Intel Xeon).", "r²SCAN+rVV10 single points in our DFT code, with a search for lower electronic states (120 atoms): 831 s on 16 vCPUs (AMD EPYC).", "LDA relaxation of the unit cell in our DFT code, with starts or steps proposed by the learned potential PET-MAD, and its Berry phases (12 atoms): 42 s on 8 vCPUs (AMD EPYC).", "LDA single points in our DFT code, with a search for lower electronic states (120 atoms): 104 s on 16 vCPUs (AMD EPYC).", "HSE06 relaxation of the unit cell in our DFT code, with starts or steps proposed by the learned potential PET-MAD (12 atoms): 51 s on 8 vCPUs (AMD EPYC).", "HSE06 single points in our DFT code, with a search for lower electronic states (120 atoms): 87 s on one H100.", "r²SCAN relaxation of the unit cell in our DFT code, with starts or steps proposed by the learned potential PET-MAD, and its Berry phases (12 atoms): 49 s on 8 vCPUs (AMD EPYC).", "r²SCAN relaxations and elastic bands of a clean wall in our DFT code, with starts or steps proposed by the learned potential PET-MAD and a rough term for long-range fields (120 atoms): 3,505 s on 16 vCPUs (AMD EPYC).", "r²SCAN single points in our DFT code, with a search for lower electronic states (120 atoms): 612 s on 16 vCPUs (AMD EPYC).", "PBEsol relaxation of the unit cell in our DFT code, with starts or steps proposed by the learned potential PET-MAD, and its Berry phases (12 atoms): 51 s on 8 vCPUs (AMD EPYC).", "PBEsol relaxations and elastic bands of a clean wall in our DFT code, with starts or steps proposed by the learned potential PET-MAD and a rough term for long-range fields (120 atoms): 2,921 s on 16 vCPUs (AMD EPYC).", "PBEsol elastic band in our DFT code, repeated with more images, with starts or steps proposed by the learned potential PET-MAD (120 atoms): 1,352 s on 16 vCPUs (AMD EPYC).", "PBEsol single points in our DFT code, with a search for lower electronic states (120 atoms): 117 s on 16 vCPUs (AMD EPYC).", "single point with r²SCAN, then the RPA, in our DFT code, 3 runs (60 atoms): 94 to 98 s each on one H200."]}